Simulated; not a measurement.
{"formula": "Sc3As2", "space_group": "P4/m", "property": "plasma frequency and Fermi velocity", "method": {"name": "r²SCAN", "program": "The DFT code and BoltzTraP2 26.3.1", "known_error": "In our tests on 28 metals, its plasma frequencies missed the measured ones by 13% in the median and were mostly too high, most of all in the magnets Fe and FeSn, at 1.7 and 2.6 times the measured."}, "notes": ["BoltzTraP2 interpolated the bands from 504 irreducible k-points. The sums over the Fermi surface are at 300 K, without spin–orbit coupling. The plasma frequency is Drude's, unscreened. All electrons are taken to have one mean free path λ, which isn't calculated. Correlations that make electrons heavier are left out.", "These are the figures of the magnetic order that is given, and can change much with that order.", "The remaining notes are on the crystal's structure and ground state.", "A real form can lie above another if it is made at high pressure or temperature. DFT can also misrank two forms, as r²SCAN puts rutile above anatase, and hcp Co above bcc."], "caution": "The crystal's structure or ground state is in some doubt; see the notes after the results.", "values": {"plasma_frequency_eV": 1.93, "rms_fermi_velocity_1e5_m_per_s": 2.14, "resistivity_times_mean_free_path_1e-16_ohm_m2": 30.1, "lowest_plasma_frequency_eV": 1.39, "highest_plasma_frequency_eV": 2.71, "resistivity_times_mean_free_path_along_best_axis_1e-16_ohm_m2": 15.7, "resistivity_times_mean_free_path_along_worst_axis_1e-16_ohm_m2": 55.6, "spin_polarisation_of_current_percent": -18}, "structure": {"cell": {"a": 10.345, "c": 3.866}, "sites": [["Sc", "1a", 0, 0, 0], ["Sc", "1d", 0.5, 0.5, 0.5], ["Sc", "2e", 0, 0.5, 0], ["Sc", "4j", 0.3071, 0.3649, 0], ["Sc", "4k", 0.1046, 0.7825, 0.5], ["As", "4j", 0.081, 0.246, 0], ["As", "4k", 0.2239, 0.5496, 0.5]], "relaxed_in": "r²SCAN", "starting_structure": "a calculated one from the Materials Project"}, "ground_state": {"method": "r²SCAN", "program": "dft", "energy_above_hull_meV_per_atom": 45, "magnetic_order": "ferromagnetic"}, "notes_on_the_results": {"notes": ["The plasma frequency is 1.39 eV in the ab plane and 2.71 along c, with a root mean square of 1.93.", "The resistivity times λ is 55.6 × 10⁻¹⁶ Ω m² in the ab plane and 15.7 along c, with a harmonic mean of 30.1.", "The mean plasma frequency is 1.24 eV for the majority spin and 1.48 eV for the minority spin, which add in squares. In these sums the two spins have 0.29 and 0.35 states per eV and atom, with root-mean-square velocities of 2.03 and 2.22 × 10⁵ m/s. With one relaxation time, the current's spin polarisation is 18%, in favour of the minority spin.", "The remaining notes are on the crystal's structure and ground state.", "The crystal lies 45 meV per atom above another structure of this formula, one from the Materials Project in space group Pnma.", "DFT often gives a metal weak moments that the real one lacks, so this one's may not be real."]}, "run_times": {"this_property": ["r²SCAN single point with band energies, 7 runs (20 atoms, 224 k-points, spin-polarised): from 39 s (bands at 36 k-points) to 2.3 min (bands at 504 k-points) on 16 vCPUs (AMD EPYC), summing to 11 min.", "BoltzTraP2, band interpolation and Boltzmann transport, 4 runs (20 atoms, 20 bands): from 5 s (36 irreducible k-points) to 6 s (195 irreducible k-points) on 4 vCPUs (Intel Xeon), summing to 22 s.", "Together these used 2.9 vCPU-hours."]}}